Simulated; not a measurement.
{"title": "Selective deposition: binding and first reactions of Hf(MeCp)₂Me(OMe) [methoxo(methyl)bis(methylcyclopentadienyl)hafnium] on amorphous TiO₂ with 4.1 OH per nm²", "notation": "A star marks what is bound to the surface. MeCp is methylcyclopentadienyl, Me is methyl and OMe is methoxo.", "series": [{"series": "Selective deposition: Hf(MeCp)₂Me(OMe) [methoxo(methyl)bis(methylcyclopentadienyl)hafnium] on each surface", "what_changes": "the surface"}, {"series": "Selective deposition: each precursor on amorphous TiO₂ with 4.1 OH per nm²", "what_changes": "the precursor"}], "method": {"slab": "The slab is a free film of fixed area, which a learned potential quenched from the melt and r²SCAN+rVV10 relaxed. Its lower part is held, and its back is bare. r²SCAN+rVV10 chose the places of three split water molecules on top, and found none of the potential's annealed forms lower. For this record DFT relaxed all but the 47 held atoms of the slab's 117 (Ti₃₆H₆O₇₅), in a periodic cell of 13.00 by 13.00 Å at 120° (1.46 nm²) that is 35 Å high.", "dft": "Plane-wave PAW DFT, with a cutoff of 540 eV (around which the plane waves fade out), the Γ point alone, Gaussian smearing of 0.01 eV and a dipole correction. Each gas is one molecule in a box, at the same cutoff. Structures were converged on r²SCAN+rVV10's own forces, to 0.03 eV/Å unless a doubt says otherwise, by our optimiser, in which a learned potential only chooses the next point. Each energy is then a single point with a search for lower electronic states, magnetic ones included. The values in HSE06-D3(BJ), optB88-vdW, rev-vdW-DF2 and ωB97M-V are such single points on r²SCAN+rVV10's structures, and not those methods' own minima or saddles.", "search_for_poses": "Poses of the whole molecule were proposed by the learned potential PET-MAD-S 1.6.0 and another learned potential, from 240 starts and by brief heating. DFT relaxed 7 of the lowest. The bound state is the lowest that stayed whole, of those and of the reactions' own starts, and a lower one may exist.", "search_for_reactions": "The sorts of reaction were chosen by rule, from the molecule's groups and the face's sites. Each was searched with the potential PET-MAD (PET-MAD-S 1.6, learned from r²SCAN without spin), with D3(BJ) added, from many docked starts at a few sites of each kind and from the lowest poses, by climbing from half-made bonds and by driving them. A second search with a learned potential proposed further paths. DFT followed the likeliest paths of the likeliest sorts, going by their tops and by how firmly their products are held. A product is its own path's, and a lower one may lie at another site. A saddle has a negative curvature in DFT, and was followed down on both sides. No barrier was searched for between the gas, the bound state and a path's own start. A lower path, or another reaction altogether, may exist.", "warnings": "The optimiser's points go through the program's interface for dynamics, which can warn of a trajectory's energy whenever the search jumps to an unrelated structure. A real change of electronic state at a given structure shows against its single point, and is then listed as a doubt.", "states": "All of these are r²SCAN+rVV10's, unless a key names another method. An atom's number is its place in the cell, and a bonded neighbour is any atom within about 1.3 times the sum of the covalent radii, which at a saddle can be a mere contact. Energies count from the surface before the step, with any arriving gas far away. An imaginary wavenumber is from DFT's curvature along a direction that the optimiser's model gave, so its size is a lower limit. A slab's gap and edges are those of the whole thin slab at its k-points, surface states and underside included, so they aren't the material's own. Where a molecule has no bound empty level, its LUMO is a state of its box. The dipole is the whole cell's, and is positive where its positive end is on top. Lists of vibrations hold the other atoms still, and so can give a smaller imaginary one. Positions are those of the molecule and the atoms that hold it, with the vacuum along +z."}, "known_errors": ["This method's transition states missed our check against measurements: r²SCAN+rVV10 put 18 of 19, mostly of small molecules on silicon and metals, lower against the gas than experiments do, and was off by 0.38 eV on average (76% of their mean size, or 3.7 decades in a rate at 250 °C), and rev-vdW-DF2 by 0.30 eV (59%). A second check judged r²SCAN+rVV10's mean errors by pass marks that we fixed beforehand. Its measurements are mostly of small molecules, and its desorptions mostly of weakly bound ones, near 200 K. The 55 free-energy barriers to desorption from metals were 22% off, mostly too high, which passes, but is no better than guessing one value for all (rev-vdW-DF2 was 30% off, mostly too low, and misses). Without Au and Ag r²SCAN+rVV10's error is 32%, which would miss. The 31 on bare oxides and graphite were 18% off, which passes (rev-vdW-DF2 was 29% off, and misses). The 20 prefactors of desorption were 1.5 decades off, mostly too high, which only just passes, but is no better than guessing one value for all. The 16 free-energy barriers to a first reaction on metals were 26% off, mostly too low, which misses (rev-vdW-DF2 was 26% off, mostly too low, and misses). The 14 free-energy barriers to a layer's decomposition on metals were 51% off, mostly too high, which misses, and is no better than guessing one value for all (rev-vdW-DF2 was 50% off, and misses). The worst was four times too high, in a perfect layer that left its fragments no free site, and 3 more layers gave no value. The 10 chances that a precursor reacts at a collision were 4.2 decades off, too high in 8, which misses, and is no better than guessing one value for all (rev-vdW-DF2 was 4.0 decades off, too high in 8, and misses). About half of those references are our estimates from the dose that saturates a face, whereas the calculation is for its best site. The 12 chances that H₂ or CH₄ reacts at a collision with a metal were 1.6 decades off, too high in 12, which passes (rev-vdW-DF2 was 1.0 decades off, too high in 10, and passes). The 43 full layers' densities were 27% off, which misses. On metals the outcome was right for 42 of 43 molecules that react on heating, and 18 of 27 that leave whole, which misses. Another 5 of its slowest cases hadn't ended. No rate was checked for a precursor of Mo, Ru or Hf, on a native oxide, or for any precursor on a layer.", "In r²SCAN+rVV10, 39 bound states moved by 0.02 eV on average (1% of the binding), and by 0.2 eV at most. The tops of 34 fastest reactions moved by 0.11 eV (11% of the barrier): four were lower by 0.1 to 0.5 eV, and three were higher, the worst by 0.8 and 1.2 eV. Once a slower reaction's top fell by 0.5 eV, which made it the fastest. Both searches share their potentials and their rules for sites, so they can miss the same path.", "Outside the rates, energies are electronic ones, extrapolated to no smearing, with no zero-point, thermal or entropy terms and no spin–orbit coupling. They hold for this slab and coverage, and the slab's size wasn't varied for this case.", "The face is one ideal slab, without steps, defects or impurities other than any that its description names, and it carries one such molecule in each cell.", "These are calculated steps on ideal slabs, and no forecast of whether or where a film grows, even where the methods agree. A rule that we built on such steps called 22 of 50 published cases of selective deposition rightly (44%), where always saying “no selectivity” gets 25."], "binding": {"value": {"quantity": "adsorption energy, which is negative where it binds. With its sign turned it's the barrier to desorption, if none lies in the way of adsorption", "eV": {"r²SCAN+rVV10": -1.63, "HSE06-D3(BJ)": -1.79, "optB88-vdW": -1.68, "rev-vdW-DF2": -1.32, "ωB97M-V": -1.75}, "agreement": "The slab's 5 methods with dispersion agree on the sign, and span 0.47 eV, or 29% of r²SCAN+rVV10's value."}, "relaxed_poses_above_the_lowest_in_r²SCAN+rVV10_eV": "0.00, 0.07, 0.14, 0.15, 0.16, 0.17, 0.20. These are the relaxations' own energies, before any search for a lower magnetic state.", "held_by": "1 bond between its O and the face's Ti and 1 bond between its Hf and the face's O", "shortest_distances_Å": {"its O to the face's Ti": 1.98, "its Hf to the face's O": 2.24}, "its_most_stretched_bond": "Hf–O, by 17%", "states": {"the surface alone": {"bonded_neighbours_Å": {"Ti100": "O11 1.80, O115 1.81, O89 1.87, O71 1.91, O50 2.20", "O115": "H116 0.96, Ti100 1.81"}, "bader_charges_e": {"Ti100": 2.33, "O115": -1.13}, "gap_eV": {"r²SCAN+rVV10": 3.22, "HSE06-D3(BJ)": 4.4}, "band_edges_from_the_vacuum_eV": {"r²SCAN+rVV10": {"highest_filled": -7.82, "lowest_empty": -4.6}, "HSE06-D3(BJ)": {"highest_filled": -8.55, "lowest_empty": -4.15}}, "dipole_e_Å": 0.3}, "the free molecule": {"bonded_neighbours_Å": {"Hf118": "O150 1.93, 11 C at 2.26 to 2.56", "O150": "C149 1.39, Hf118 1.93"}, "bader_charges_e": {"Hf118": 2.27, "O150": -1.24}, "homo_lumo_gap_eV": {"r²SCAN+rVV10": 4.4, "HSE06-D3(BJ)": 5.19}}, "the bound molecule": {"bonded_neighbours_Å": {"Ti100": "O11 1.89, O89 1.89, O115 1.91, O71 1.94, O150 1.98, O50 2.16", "O115": "H116 0.96, Ti100 1.91, Hf118 2.24", "Hf118": "O115 2.24, O150 2.26, 11 C at 2.31 to 2.63", "O150": "C149 1.42, Ti100 1.98, Hf118 2.26"}, "bader_charges_e": {"Ti100": 2.39, "O115": -1.21, "Hf118": 2.28, "O150": -1.21, "sum over the atoms from the gas": 0.15}, "gap_eV": {"r²SCAN+rVV10": 1.57, "HSE06-D3(BJ)": 2.43}, "dipole_e_Å": 0.74}}, "vibrations": {"method": "r²SCAN+rVV10, harmonic, with imaginary wavenumbers written as negative", "moving_atoms": "C14H21HfO2", "zero_point_energy_less_the_reactants_eV": 0.14, "wavenumbers_per_cm": [3819, 3253, 3245, 3231, 3227, 3219, 3218, 3210, 3200, 3120, 3117, 3092, 3086, 3085, 3071, 3066, 3046, 3029, 3024, 2991, 2967, 1528, 1524, 1497, 1497, 1490, 1485, 1479, 1471, 1467, 1467, 1453, 1440, 1438, 1426, 1419, 1398, 1389, 1384, 1379, 1266, 1259, 1256, 1254, 1191, 1175, 1156, 1101, 1091, 1071, 1069, 1063, 1053, 1050, 1045, 1038, 992, 987, 956, 952, 930, 910, 872, 868, 855, 841, 831, 818, 812, 797, 794, 691, 651, 650, 645, 630, 625, 620, 613, 566, 485, 454, 431, 386, 382, 363, 347, 337, 335, 303, 294, 288, 281, 264, 254, 247, 232, 222, 201, 188, 185, 165, 157, 149, 140, 134, 119, 84, 78, 78, 72, 34, 20, 14]}, "positions_Å": "O11 -1.00 9.25 14.14; O50 0.53 6.89 13.91; O71 -1.70 6.88 15.45; O89 1.48 8.91 15.32; Ti100 -0.25 8.16 15.48; O115 -1.03 9.19 16.89; H116 -1.79 9.76 16.75; Hf118 -0.82 8.16 18.86; C119 -1.00 5.88 19.91; C120 -1.47 5.63 18.61; C121 -0.93 4.63 17.64; C122 -2.64 6.41 18.43; C123 -2.94 7.05 19.65; C124 -1.92 6.74 20.57; H125 -0.12 5.43 20.36; H126 -0.76 5.06 16.66; H127 -1.65 3.82 17.52; H128 0.00 4.19 18.00; H129 -3.24 6.45 17.53; H130 -3.80 7.67 19.85; H131 -1.88 7.07 21.60; C132 1.44 9.29 19.05; C133 0.54 10.28 19.47; C134 0.33 11.62 18.83; C135 -0.08 9.80 20.65; C136 0.46 8.54 20.97; C137 1.39 8.20 19.96; H138 2.09 9.33 18.18; H139 1.23 12.22 18.91; H140 -0.48 12.16 19.32; H141 0.09 11.53 17.77; H142 -0.84 10.33 21.21; H143 0.22 7.94 21.83; H144 2.00 7.31 19.92; C145 -2.52 9.73 19.01; H146 -2.16 10.71 18.71; H147 -3.33 9.44 18.33; H148 -2.97 9.85 20.00; C149 1.59 6.57 17.24; O150 0.37 7.29 17.15; H151 2.42 7.25 17.44; H152 1.79 6.04 16.30; H153 1.54 5.84 18.04"}, "reactions": [{"sort": "exchange of its OMe with the face's O–H", "equation": "O–H* + Hf(MeCp)₂Me(OMe) → O–Hf(MeCp)₂Me* + MeOH", "reacting_bonds": {"where_the_path's_search_began": "at an OH bonded to one Ti, with that group's own hydrogen", "bonds_to_form": ["H116–O150", "Hf118–O115"], "bonds_to_break": ["O115–H116"], "bonds_free_to_break_or_stay": ["Hf118–O150"]}, "outcome": "One saddle was found on the path.", "values": [{"quantity": "barrier, from the bound molecule to the highest saddle", "eV": {"r²SCAN+rVV10": 0.57, "HSE06-D3(BJ)": 0.48, "optB88-vdW": 0.44, "rev-vdW-DF2": 0.44, "ωB97M-V": 0.65}, "agreement": "The slab's 5 methods with dispersion span 0.21 eV, or 37% of r²SCAN+rVV10's value."}, {"quantity": "energy of the highest saddle, from the reactants apart", "eV": {"r²SCAN+rVV10": -1.06, "HSE06-D3(BJ)": -1.32, "optB88-vdW": -1.24, "rev-vdW-DF2": -0.88, "ωB97M-V": -1.1}, "agreement": "The slab's 5 methods with dispersion agree on the sign, and span 0.44 eV, or 42% of r²SCAN+rVV10's value."}, {"quantity": "reaction energy with all the products on the surface, from the reactants apart", "eV": {"r²SCAN+rVV10": -1.44, "HSE06-D3(BJ)": -1.69, "optB88-vdW": -1.62, "rev-vdW-DF2": -1.22, "ωB97M-V": -1.61}, "agreement": "The slab's 5 methods with dispersion agree on the sign, and span 0.47 eV, or 33% of r²SCAN+rVV10's value."}, {"quantity": "reaction energy with the by-product in the gas, from the reactants apart", "eV": {"r²SCAN+rVV10": -1.13, "HSE06-D3(BJ)": -1.5, "optB88-vdW": -1.3, "rev-vdW-DF2": -1.0, "ωB97M-V": -1.26}, "agreement": "The slab's 5 methods with dispersion agree on the sign, and span 0.50 eV, or 44% of r²SCAN+rVV10's value."}, {"quantity": "desorption energy of the by-product, which includes the surface's relaxation afterwards, with no barrier searched for", "eV": {"r²SCAN+rVV10": 0.31, "HSE06-D3(BJ)": 0.18, "optB88-vdW": 0.31, "rev-vdW-DF2": 0.22, "ωB97M-V": 0.34}, "agreement": "The slab's 5 methods with dispersion agree on the sign, and span 0.16 eV, or 52% of r²SCAN+rVV10's value."}], "states": [{"state": "the path's start", "is": "a minimum", "energy_eV": -1.33, "lengths_Å": {"H116–O150": 1.52, "Hf118–O115": 3.69, "O115–H116": 1.01, "Hf118–O150": 2.0}, "bonded_neighbours_Å": {"O115": "H116 1.01, Ti100 1.75", "H116": "O115 1.01", "Hf118": "O150 2.00, 11 C at 2.24 to 2.60", "O150": "C149 1.41, Hf118 2.00"}, "bader_charges_e": {"O115": -1.18, "H116": 0.66, "Hf118": 2.27, "O150": -1.23, "sum over the atoms from the gas": 0.1}, "gap_eV": {"r²SCAN+rVV10": 1.66, "HSE06-D3(BJ)": 2.53}, "dipole_e_Å": 0.64}, {"state": "the saddle", "is": "a saddle", "energy_eV": -1.06, "lengths_Å": {"H116–O150": 1.23, "Hf118–O115": 2.61, "O115–H116": 1.16, "Hf118–O150": 2.1}, "angles_deg": {"O115–H116–O150": 148, "Hf118–O150–H116": 88, "H116–O115–Hf118": 67, "O150–Hf118–O115": 57}, "imaginary_wavenumber_per_cm": 447, "bonded_neighbours_Å": {"O115": "H116 1.16, Ti100 1.76, Hf118 2.61", "H116": "O115 1.16, O150 1.23", "Hf118": "O150 2.10, O115 2.61, 11 C at 2.26 to 2.57", "O150": "H116 1.23, C149 1.41, Hf118 2.10"}, "bader_charges_e": {"O115": -1.17, "H116": 0.64, "Hf118": 2.28, "O150": -1.24}, "gap_eV": {"r²SCAN+rVV10": 1.52, "HSE06-D3(BJ)": 2.38}, "dipole_e_Å": 0.61}, {"state": "the path's end", "is": "a minimum", "energy_eV": -1.44, "lengths_Å": {"H116–O150": 0.97, "Hf118–O115": 2.17, "O115–H116": 2.01, "Hf118–O150": 2.32}, "bonded_neighbours_Å": {"O115": "Ti100 1.72, Hf118 2.17", "H116": "O150 0.97", "Hf118": "O115 2.17, O150 2.32, 11 C at 2.31 to 2.58", "O150": "H116 0.97, C149 1.44, Hf118 2.32"}, "bader_charges_e": {"O115": -1.12, "H116": 0.62, "Hf118": 2.29, "O150": -1.19}, "gap_eV": {"r²SCAN+rVV10": 1.6, "HSE06-D3(BJ)": 2.48}, "dipole_e_Å": 0.7}, {"state": "the surface after the step", "is": "a minimum", "lengths_Å": {"Hf118–O115": 2.0}, "bonded_neighbours_Å": {"O115": "Ti100 1.76, Hf118 2.00", "Hf118": "O115 2.00, 11 C at 2.24 to 2.59"}, "bader_charges_e": {"O115": -1.15, "Hf118": 2.27}, "gap_eV": {"r²SCAN+rVV10": 1.63, "HSE06-D3(BJ)": 2.49}, "band_edges_from_the_vacuum_eV": {"r²SCAN+rVV10": {"highest_filled": -5.76, "lowest_empty": -4.13}, "HSE06-D3(BJ)": {"highest_filled": -6.18, "lowest_empty": -3.7}}, "dipole_e_Å": 0.68}, {"state": "the leaving gas", "is": "a molecule of CH₄O", "lengths_Å": {"H116–O150": 0.96}, "bonded_neighbours_Å": {"H116": "O150 0.96", "O150": "H116 0.96, C149 1.42"}, "bader_charges_e": {"H116": 0.56, "O150": -1.11}, "homo_lumo_gap_eV": {"r²SCAN+rVV10": 6.43, "HSE06-D3(BJ)": 7.08}}], "vibrations_at_its_top": {"method": "r²SCAN+rVV10, harmonic, with imaginary wavenumbers written as negative", "moving_atoms": "C14H21HfO3Ti", "zero_point_energy_less_the_reactants_eV": -0.01, "wavenumbers_per_cm": [3236, 3233, 3231, 3227, 3220, 3217, 3210, 3207, 3110, 3109, 3088, 3088, 3080, 3071, 3065, 3062, 3023, 3020, 2995, 2986, 1659, 1526, 1525, 1500, 1495, 1494, 1487, 1482, 1479, 1470, 1454, 1447, 1441, 1438, 1414, 1412, 1400, 1398, 1381, 1373, 1270, 1269, 1264, 1257, 1187, 1182, 1177, 1123, 1096, 1085, 1070, 1069, 1060, 1056, 1053, 1043, 1035, 993, 992, 955, 953, 946, 912, 901, 884, 872, 868, 868, 830, 822, 815, 812, 680, 675, 649, 646, 641, 639, 631, 626, 621, 580, 477, 454, 416, 405, 386, 361, 350, 343, 336, 330, 326, 301, 288, 275, 266, 253, 246, 234, 215, 205, 198, 162, 156, 144, 137, 130, 110, 99, 82, 81, 71, 59, 47, 34, 31, 27, 18, -452]}, "positions_Å": {"the saddle": "Ti100 -0.44 8.35 15.34; O115 -0.99 9.33 16.70; H116 -0.50 10.07 17.45; Hf118 -2.64 10.20 18.53; C119 -3.48 10.77 16.23; C120 -3.03 12.01 16.76; C121 -1.90 12.84 16.24; C122 -3.88 12.33 17.84; C123 -4.83 11.30 18.00; C124 -4.59 10.34 16.98; H125 -3.02 10.23 15.41; H126 -1.80 13.77 16.81; H127 -2.07 13.10 15.19; H128 -0.95 12.30 16.30; H129 -3.79 13.22 18.45; H130 -5.60 11.25 18.76; H131 -5.12 9.40 16.85; C132 -2.04 7.79 18.94; C133 -2.00 8.40 20.21; C134 -0.79 8.55 21.08; C135 -3.33 8.81 20.52; C136 -4.17 8.44 19.45; C137 -3.37 7.83 18.46; H138 -1.19 7.39 18.41; H139 -0.61 7.63 21.64; H140 -0.92 9.35 21.81; H141 0.10 8.77 20.49; H142 -3.63 9.32 21.42; H143 -5.23 8.61 19.39; H144 -3.71 7.43 17.51; C145 -2.59 11.60 20.32; H146 -1.95 11.21 21.11; H147 -2.19 12.57 20.02; H148 -3.57 11.79 20.77; C149 0.31 11.71 18.94; O150 -0.62 10.75 18.46; H151 1.33 11.36 18.75; H152 0.17 11.85 20.01; H153 0.17 12.67 18.44", "the surface after the step": "Ti100 -0.44 8.36 15.36; O115 -1.06 9.29 16.72; Hf118 -2.35 9.77 18.17; C119 -3.51 10.83 16.22; C120 -2.91 11.93 16.87; C121 -1.83 12.81 16.32; C122 -3.51 12.05 18.15; C123 -4.49 11.05 18.28; C124 -4.49 10.27 17.09; H125 -3.21 10.42 15.27; H126 -1.89 13.81 16.76; H127 -1.94 12.91 15.24; H128 -0.84 12.42 16.53; H129 -3.26 12.80 18.88; H130 -5.13 10.89 19.14; H131 -5.08 9.39 16.90; C132 -1.84 7.39 18.82; C133 -1.62 8.12 20.00; C134 -0.34 8.20 20.77; C135 -2.87 8.67 20.39; C136 -3.85 8.24 19.47; C137 -3.21 7.47 18.48; H138 -1.08 6.86 18.25; H139 -0.27 7.36 21.46; H140 -0.27 9.12 21.35; H141 0.53 8.16 20.11; H142 -3.04 9.29 21.26; H143 -4.90 8.47 19.50; H144 -3.69 7.00 17.62; C145 -0.92 11.05 19.33; H146 0.02 10.51 19.45; H147 -0.69 11.98 18.80; H148 -1.26 11.33 20.34"}}, {"sort": "exchange of its Me with the face's O–H", "equation": "O–H* + Hf(MeCp)₂Me(OMe) → O–Hf(MeCp)₂(OMe)* + CH₄", "reacting_bonds": {"where_the_path's_search_began": "at an OH bonded to one Ti, with that group's own hydrogen, from a start that also touches an O atom bonded to two Ti", "bonds_to_form": ["H116–C145", "Hf118–O115"], "bonds_to_break": ["O115–H116", "Hf118–C145"], "pairs_that_the_search_drew_together": ["Hf118–O89"]}, "outcome": "One saddle was found on the path.", "values": [{"quantity": "barrier, from the bound molecule to the highest saddle", "eV": {"r²SCAN+rVV10": 0.44, "HSE06-D3(BJ)": 0.47, "optB88-vdW": 0.45, "rev-vdW-DF2": 0.41, "ωB97M-V": 0.58}, "agreement": "The slab's 5 methods with dispersion span 0.17 eV, or 39% of r²SCAN+rVV10's value."}, {"quantity": "energy of the highest saddle, from the reactants apart", "eV": {"r²SCAN+rVV10": -1.19, "HSE06-D3(BJ)": -1.32, "optB88-vdW": -1.24, "rev-vdW-DF2": -0.91, "ωB97M-V": -1.17}, "agreement": "The slab's 5 methods with dispersion agree on the sign, and span 0.41 eV, or 34% of r²SCAN+rVV10's value."}, {"quantity": "reaction energy with all the products on the surface, from the reactants apart", "eV": {"r²SCAN+rVV10": -3.21, "HSE06-D3(BJ)": -3.41, "optB88-vdW": -3.36, "rev-vdW-DF2": -2.91, "ωB97M-V": -3.3}, "agreement": "The slab's 5 methods with dispersion agree on the sign, and span 0.50 eV, or 16% of r²SCAN+rVV10's value."}, {"quantity": "reaction energy with the by-product in the gas, from the reactants apart", "eV": {"r²SCAN+rVV10": -2.91, "HSE06-D3(BJ)": -3.05, "optB88-vdW": -2.99, "rev-vdW-DF2": -2.64, "ωB97M-V": -2.97}, "agreement": "The slab's 5 methods with dispersion agree on the sign, and span 0.41 eV, or 14% of r²SCAN+rVV10's value."}, {"quantity": "desorption energy of the by-product, which includes the surface's relaxation afterwards, with no barrier searched for", "eV": {"r²SCAN+rVV10": 0.3, "HSE06-D3(BJ)": 0.35, "optB88-vdW": 0.38, "rev-vdW-DF2": 0.27, "ωB97M-V": 0.33}, "agreement": "The slab's 5 methods with dispersion agree on the sign, and span 0.11 eV, or 37% of r²SCAN+rVV10's value."}], "states": [{"state": "the saddle", "is": "a saddle", "energy_eV": -1.19, "lengths_Å": {"H116–C145": 1.49, "Hf118–O115": 2.23, "O115–H116": 1.1, "Hf118–C145": 2.51, "Hf118–O89": 4.13}, "angles_deg": {"O115–H116–C145": 166, "Hf118–C145–H116": 58, "H116–O115–Hf118": 71, "C145–Hf118–O115": 65}, "imaginary_wavenumber_per_cm": 699, "bonded_neighbours_Å": {"O89": "Ti28 1.75, Ti100 1.90", "O115": "H116 1.10, Ti100 1.82, Hf118 2.23", "H116": "O115 1.10, Hf118 2.14", "Hf118": "H116 2.14, O150 2.16, O115 2.23, 11 C at 2.47 to 2.60", "C145": "H148 1.09, H147 1.09, H146 1.10, Hf118 2.51"}, "bader_charges_e": {"O89": -1.1, "O115": -1.2, "H116": 0.54, "Hf118": 2.3, "C145": -0.46}, "gap_eV": {"r²SCAN+rVV10": 2.0, "HSE06-D3(BJ)": 2.89}, "dipole_e_Å": 1.11, "other_bonds_since_the_reactants": "Ti100–O150 formed"}, {"state": "the path's end", "is": "a minimum", "energy_eV": -3.21, "lengths_Å": {"H116–C145": 1.09, "Hf118–O115": 1.99, "O115–H116": 3.49, "Hf118–C145": 4.86, "Hf118–O89": 3.85}, "bonded_neighbours_Å": {"O89": "Ti28 1.74, Ti100 1.90", "O115": "Ti100 1.79, Hf118 1.99", "H116": "C145 1.09", "Hf118": "O115 1.99, O150 2.04, 10 C at 2.49 to 2.56", "C145": "H148 1.09, H146 1.09, H147 1.09, H116 1.09"}, "bader_charges_e": {"O89": -1.1, "O115": -1.12, "H116": -0.01, "Hf118": 2.37, "C145": -0.01}, "gap_eV": {"r²SCAN+rVV10": 1.99, "HSE06-D3(BJ)": 2.88}, "dipole_e_Å": 1.15, "other_bonds_since_the_reactants": "Ti100–O150 formed, and O11–Ti79 parted"}, {"state": "the surface after the step", "is": "a minimum", "lengths_Å": {"Hf118–O115": 1.99, "Hf118–O89": 3.85}, "bonded_neighbours_Å": {"O89": "Ti28 1.74, Ti100 1.91", "O115": "Ti100 1.79, Hf118 1.99", "Hf118": "O115 1.99, O150 2.04, 10 C at 2.49 to 2.56"}, "bader_charges_e": {"O89": -1.1, "O115": -1.12, "Hf118": 2.37}, "gap_eV": {"r²SCAN+rVV10": 1.99, "HSE06-D3(BJ)": 2.88}, "band_edges_from_the_vacuum_eV": {"r²SCAN+rVV10": {"highest_filled": -5.5, "lowest_empty": -3.51}, "HSE06-D3(BJ)": {"highest_filled": -5.92, "lowest_empty": -3.04}}, "dipole_e_Å": 1.15, "other_bonds_since_the_reactants": "Ti100–O150 formed, and O11–Ti79 parted"}]}, {"sort": "scission of its Hf–Me bond", "equation": "Hf(MeCp)₂Me(OMe) → Hf(MeCp)₂(OMe)* + Me*", "reacting_bonds": {"where_the_path's_search_began": "with the molecule's Hf brought to an OH bonded to one Ti, and its C to a Ti atom bonded to five O, across the bond between those", "bonds_to_form": ["Hf118–O115", "C145–Ti100"], "bonds_to_break": ["Hf118–C145"], "bonds_free_to_break_or_stay": ["O115–Ti100"]}, "outcome": "One saddle was found on the path. The product has a lower form, which a learned potential found and DFT relaxed, and the way to it wasn't calculated. The reaction energy is that form's.", "doubts": ["Some of these results are doubtful; see the notes after them."], "values": [{"quantity": "barrier, from the bound molecule to the highest saddle", "eV": {"r²SCAN+rVV10": 0.98, "HSE06-D3(BJ)": 0.98, "optB88-vdW": 0.96, "rev-vdW-DF2": 0.89, "ωB97M-V": 1.06}, "agreement": "The slab's 5 methods with dispersion span 0.17 eV, or 17% of r²SCAN+rVV10's value."}, {"quantity": "energy of the highest saddle, from the reactants apart", "eV": {"r²SCAN+rVV10": -0.65, "HSE06-D3(BJ)": -0.81, "optB88-vdW": -0.73, "rev-vdW-DF2": -0.43, "ωB97M-V": -0.69}, "agreement": "The slab's 5 methods with dispersion agree on the sign, and span 0.38 eV, or 58% of r²SCAN+rVV10's value."}, {"quantity": "reaction energy with all the products on the surface, from the reactants apart", "eV": {"r²SCAN+rVV10": -1.49, "HSE06-D3(BJ)": -1.77, "optB88-vdW": -1.61, "rev-vdW-DF2": -1.2, "ωB97M-V": -1.6}, "agreement": "The slab's 5 methods with dispersion agree on the sign, and span 0.57 eV, or 38% of r²SCAN+rVV10's value."}], "notes": ["Where two minima follow each other on the path, the saddle between them wasn't located. They can differ in conformation or in bonding."], "states": [{"state": "the saddle", "is": "a saddle", "energy_eV": -0.65, "lengths_Å": {"Hf118–O115": 2.61, "C145–Ti100": 2.73, "Hf118–C145": 2.33, "O115–Ti100": 1.79}, "angles_deg": {"C145–Hf118–O115": 72, "Ti100–O115–Hf118": 112, "Hf118–C145–Ti100": 93, "O115–Ti100–C145": 78}, "imaginary_wavenumber_per_cm": 50, "bonded_neighbours_Å": {"Ti100": "O115 1.79, O11 1.81, O89 1.90, O71 1.95, O50 2.18", "O115": "H116 1.02, Ti100 1.79, Hf118 2.61", "Hf118": "O150 2.08, O115 2.61, 11 C at 2.33 to 2.60", "C145": "H147 1.09, H148 1.10, H146 1.10, Hf118 2.33"}, "bader_charges_e": {"Ti100": 2.34, "O115": -1.21, "Hf118": 2.28, "C145": -0.49, "sum over the atoms from the gas": 0.08}, "gap_eV": {"r²SCAN+rVV10": 1.41, "HSE06-D3(BJ)": 2.29}, "dipole_e_Å": 0.83}, {"state": "the settled product", "bonded_neighbours_Å": {"Ti100": "O89 1.89, O71 1.93, O11 2.00, O115 2.02, O50 2.12, C145 2.14", "O115": "H116 0.97, Ti100 2.02, Hf118 2.12", "Hf118": "O150 1.91, O115 2.12, 10 C at 2.47 to 2.56", "C145": "H147 1.09, H146 1.09, H148 1.10, Ti100 2.14"}, "bader_charges_e": {"Ti100": 2.28, "O115": -1.26, "Hf118": 2.37, "C145": -0.38}, "gap_eV": {"r²SCAN+rVV10": 1.93, "HSE06-D3(BJ)": 2.87}, "dipole_e_Å": 1.11}], "notes_on_the_results": {"doubts": ["Hf118–C145 parted between intermediate 2 and the path's end, where no saddle was located, so the saddles given are those of other parts of the step.", "Another proposed path, which might be lower, came to nothing in DFT. It reacted in another way first."]}}], "rates": {"about": "Rates are by transition-state theory, from each named method's energies on r²SCAN+rVV10's structures, with a value for each temperature. The spread is the range of the methods' logarithms. rev-vdW-DF2 and optB88-vdW are close kin, so their agreement shows little. Gases are ideal, with their translation, rigid rotation, symmetry number and spin. Calculated vibrations are r²SCAN+rVV10's harmonic ones, of the whole molecule and of the surface's light atoms that it engages. A small imaginary one counts as real, and any under 50 cm⁻¹ is raised to that. Estimated vibrations come from a rule of ours, which turns a gas's rigid motions into soft vibrations and is fitted to calculated ones, so their prefactors are only typical ones. On 919 calculated states, most of them outside that fit, it misses the free energy's thermal part by 12% on average (about 13-fold in a rate at 280 °C), and by far more with bulky ligands, so it's shifted to match a like calculated state where there is one. Every site is taken to cover 0.2 nm², to match the calculated one, to ignore its neighbours and to trap each molecule that strikes it while it's empty. Desorption follows from that by detailed balance. “At once” marks a constant over kT/h, about 10¹³ s⁻¹, where this theory fails and no spread is given. A reaction's rate is how fast an unreacted site is converted for good, if that were its only reaction. A product can fall back until its by-product leaves, or until a further step uses it up, which is assumed to take a second. Only the time that a site spends unreacted is counted, so a rate can exceed that step's. The rate includes the wait for a molecule, so it can't exceed the collisions, and methods that all reach that limit may still differ on the barrier. Tunnelling, other conformers and a weakly bound molecule's free gliding are left out, so the spread isn't the whole error. These are single steps on an ideal face, and not rates of growth.", "celsius": [150, 250, 350, 450], "gas_pressure_Pa": 10, "log10_collisions_with_a_site_per_second": [4.1, 4.1, 4.0, 4.0], "the_whole_molecule": {"vibrations": "calculated", "entropy_of_adsorption_J_per_mol_K_at_250_C_and_1_bar": -268, "desorption": {"log10_prefactor_per_second_at_250_C": 21.9, "arrhenius_activation_energy_eV_at_250_C": {"r²SCAN+rVV10": 1.48, "rev-vdW-DF2": 1.17, "optB88-vdW": 1.53, "HSE06-D3(BJ)": 1.64, "ωB97M-V": 1.6}, "log10_rate_constant_per_second": {"r²SCAN+rVV10": [4.2, 7.6, 9.9, 11.5], "rev-vdW-DF2": [8.0, 10.6, 12.4, "at once"], "optB88-vdW": [3.6, 7.1, 9.5, 11.1], "HSE06-D3(BJ)": [2.3, 6.0, 8.6, 10.4], "ωB97M-V": [2.8, 6.4, 8.9, 10.7], "spread": [5.7, 4.6, 3.8, null]}}, "log10_share_of_sites_taken_if_it_did_not_react": {"r²SCAN+rVV10": [-0.3, -3.5, -5.8, -7.5], "rev-vdW-DF2": [-3.8, -6.6, -8.4, -9.7], "optB88-vdW": [-0.1, -3.0, -5.4, -7.1], "HSE06-D3(BJ)": [0.0, -2.0, -4.5, -6.4], "ωB97M-V": [0.0, -2.4, -4.9, -6.7], "spread": [3.8, 4.6, 3.9, 3.3]}}, "reactions": [{"equation": "O–H* + Hf(MeCp)₂Me(OMe) → O–Hf(MeCp)₂Me* + MeOH", "vibrations": "calculated and estimated", "over_its_transition_state_from_the_bound_molecule": {"log10_prefactor_per_second_at_250_C": 14.5, "arrhenius_activation_energy_eV_at_250_C": {"r²SCAN+rVV10": 0.46, "rev-vdW-DF2": 0.33, "optB88-vdW": 0.33, "HSE06-D3(BJ)": 0.36, "ωB97M-V": 0.54}, "log10_rate_constant_per_second": {"r²SCAN+rVV10": [9.0, 10.1, 10.8, 11.3], "rev-vdW-DF2": [10.6, 11.3, 11.8, 12.2], "optB88-vdW": [10.6, 11.3, 11.8, 12.2], "HSE06-D3(BJ)": [10.2, 11.0, 11.6, 12.0], "ωB97M-V": [8.1, 9.3, 10.1, 10.7], "spread": [2.5, 2.0, 1.7, 1.5]}}, "log10_reverse_rate_constant_per_second": {"r²SCAN+rVV10": [8.7, 9.5, 10.1, 10.5], "rev-vdW-DF2": [9.2, 9.9, 10.4, 10.8], "optB88-vdW": [8.7, 9.6, 10.1, 10.6], "HSE06-D3(BJ)": [8.8, 9.7, 10.2, 10.6], "ωB97M-V": [7.2, 8.3, 9.1, 9.6], "spread": [2.0, 1.6, 1.3, 1.2]}, "desorption_of_its_by_product": {"log10_rate_constant_per_second": {"r²SCAN+rVV10": ["at once", "at once", "at once", "at once"], "rev-vdW-DF2": ["at once", "at once", "at once", "at once"], "optB88-vdW": [12.9, "at once", "at once", "at once"], "HSE06-D3(BJ)": ["at once", "at once", "at once", "at once"], "ωB97M-V": [12.6, "at once", "at once", "at once"]}}, "log10_chance_that_a_colliding_molecule_reacts_before_it_leaves": {"r²SCAN+rVV10": [0.0, 0.0, 0.0, -0.4], "rev-vdW-DF2": [0.0, -0.1, -0.7, -1.5], "optB88-vdW": [0.0, 0.0, 0.0, 0.0], "HSE06-D3(BJ)": [0.0, 0.0, 0.0, 0.0], "ωB97M-V": [0.0, 0.0, 0.0, -0.3], "spread": [0.0, 0.1, 0.7, 1.5]}, "log10_rate_per_site_per_second_if_it_were_the_only_reaction": {"r²SCAN+rVV10": [4.1, 4.1, 4.0, 3.6], "rev-vdW-DF2": [4.1, 4.0, 3.4, 2.5], "optB88-vdW": [4.1, 4.1, 4.0, 4.0], "HSE06-D3(BJ)": [4.1, 4.1, 4.0, 4.0], "ωB97M-V": [4.1, 4.1, 4.0, 3.7], "spread": [0.0, 0.1, 0.6, 1.5]}}, {"equation": "O–H* + Hf(MeCp)₂Me(OMe) → O–Hf(MeCp)₂(OMe)* + CH₄", "vibrations": "calculated", "over_its_transition_state_from_the_bound_molecule": {"log10_prefactor_per_second_at_250_C": 13.0, "log10_rate_constant_per_second": {"r²SCAN+rVV10": [8.9, 9.7, 10.2, 10.6], "rev-vdW-DF2": [9.3, 10.0, 10.5, 10.8], "optB88-vdW": [8.8, 9.6, 10.2, 10.6], "HSE06-D3(BJ)": [8.5, 9.4, 10.0, 10.4], "ωB97M-V": [7.2, 8.3, 9.1, 9.6], "spread": [2.1, 1.7, 1.4, 1.2]}}, "log10_rate_per_site_per_second_if_it_were_the_only_reaction": {"r²SCAN+rVV10": [4.1, 4.1, 3.9, 3.1], "rev-vdW-DF2": [4.1, 3.3, 2.1, 1.1], "optB88-vdW": [4.1, 4.1, 4.0, 3.3], "HSE06-D3(BJ)": [4.1, 4.1, 4.0, 3.7], "ωB97M-V": [4.1, 4.1, 3.8, 2.9], "spread": [0.0, 0.8, 1.9, 2.6]}}, {"equation": "Hf(MeCp)₂Me(OMe) → Hf(MeCp)₂(OMe)* + Me*", "note": "By r²SCAN+rVV10 at 150 °C its product mostly falls back, so its rate rests on the assumed further step, and would be higher if that is quicker.", "vibrations": "calculated and estimated", "over_its_transition_state_from_the_bound_molecule": {"log10_prefactor_per_second_at_250_C": 13.0, "log10_rate_constant_per_second": {"r²SCAN+rVV10": [1.8, 3.9, 5.4, 6.4], "rev-vdW-DF2": [2.9, 4.8, 6.1, 7.1], "optB88-vdW": [2.1, 4.2, 5.6, 6.6], "HSE06-D3(BJ)": [1.8, 4.0, 5.4, 6.5], "ωB97M-V": [0.9, 3.2, 4.8, 5.9], "spread": [2.0, 1.6, 1.3, 1.2]}}, "log10_rate_per_site_per_second_if_it_were_the_only_reaction": {"r²SCAN+rVV10": [-1.2, -4.2, -6.4, -8.0], "rev-vdW-DF2": [-4.3, -7.0, -8.7, -10.0], "optB88-vdW": [0.0, -3.0, -5.4, -7.1], "HSE06-D3(BJ)": [0.6, -1.5, -4.1, -6.1], "ωB97M-V": [-0.8, -3.1, -5.5, -7.2], "spread": [4.9, 5.5, 4.6, 3.9]}}]}, "notes_on_the_results": {"doubts": ["This is one patch of 1.5 nm² of one glass, whose sites differ from each other and from other patches'. It has a hollow about 5 Å deep. In r²SCAN+rVV10 its three water molecules gain 1.35, 1.05 and 0.44 eV in turn, so the last is too weakly bound to stay even in moist air, and the second would probably desorb in a hot, dry reactor."]}, "run_times": ["placing of the adsorbate's starts, by geometry alone: 7 s on 4 vCPUs (Intel Xeon).", "relaxations with a learned potential, and not DFT, 2 runs (153 atoms): 2 to 65 s each on one shared H100.", "anneals by molecular dynamics, and relaxations with a learned potential, and not DFT, 4 runs (147 to 153 atoms): 44 to 50 s each on one shared H100.", "search for poses with the learned potential PET-MAD-S 1.6.0 and D3 (153 atoms): 2,310 s on 16 vCPUs (AMD EPYC).", "r²SCAN+rVV10 relaxation, with the learned potential PET-MAD choosing the steps, 17 runs (117 to 153 atoms): 64 to 745 s each on 16 vCPUs (AMD EPYC, Intel Xeon).", "r²SCAN+rVV10 single point, with a search for lower electronic states, 22 runs (117 to 153 atoms): 96 to 1,059 s each on 16 vCPUs (AMD EPYC, Intel Xeon).", "r²SCAN+rVV10 relaxation of a molecule in the DFT code, with the learned potential PET-MAD choosing the steps (36 atoms): 74 s on 16 vCPUs (AMD EPYC).", "r²SCAN+rVV10 single point of a molecule in the DFT code, with a search for lower electronic states (36 atoms): 57 s on 16 vCPUs (AMD EPYC).", "search for the step's paths with the learned potential PET-MAD and D3(BJ), 3 runs (153 atoms): 5,191 to 8,338 s each on 16 vCPUs (Intel Xeon).", "first guesses at the step's saddles with the learned potential PET-MAD and D3(BJ), 3 runs (153 atoms): 434 to 721 s each on 16 vCPUs (AMD EPYC).", "searches for saddles and their ends with a learned potential, and not DFT, 9 runs (153 atoms): 32 to 568 s each on one shared H100.", "turning groups about their bonds, with no energies, 3 runs: 2 to 3 s each on 4 vCPUs (AMD EPYC, Intel Xeon).", "checks of the proposed structures with the learned potential PET-MAD and D3(BJ), 3 runs (153 atoms): 257 to 855 s each on 8 vCPUs (AMD EPYC).", "r²SCAN+rVV10 search for saddles and their ends in the DFT code, with the learned potential PET-MAD choosing the steps, 3 runs (153 atoms): 1,095 to 3,549 s each on 32 vCPUs (AMD EPYC, Intel Xeon).", "r²SCAN+rVV10 relaxation of a molecule in the DFT code, with the learned potential PET-MAD choosing the steps, 2 runs (5 to 6 atoms): 22 to 31 s each on 8 vCPUs (Intel Xeon).", "r²SCAN+rVV10 single point of a molecule in the DFT code, with a search for lower electronic states, 2 runs (5 to 6 atoms): 40 to 124 s each on 8 vCPUs (Intel Xeon).", "rev-vdW-DF2 single point of a molecule in the DFT code, with a search for lower electronic states (36 atoms): 27 s on 16 vCPUs (AMD EPYC).", "optB88-vdW single point of a molecule in the DFT code, with a search for lower electronic states (36 atoms): 40 s on 16 vCPUs (Intel Xeon).", "HSE06-D3(BJ) single point of a molecule in the DFT code, with a search for lower electronic states (36 atoms): 16 s on one H200.", "ωB97M-V single point of a molecule in the DFT code, with a search for lower electronic states (36 atoms): 22 s on one H200.", "rev-vdW-DF2 single point of a molecule in the DFT code, with a search for lower electronic states, 2 runs (5 to 6 atoms): 19 to 23 s each on 8 vCPUs (Intel Xeon).", "optB88-vdW single point of a molecule in the DFT code, with a search for lower electronic states, 2 runs (5 to 6 atoms): 18 to 23 s each on 8 vCPUs (Intel Xeon).", "HSE06-D3(BJ) single point of a molecule in the DFT code, with a search for lower electronic states, 2 runs (5 to 6 atoms): 19 to 26 s each on 8 vCPUs (Intel Xeon).", "ωB97M-V single point of a molecule in the DFT code, with a search for lower electronic states, 2 runs (5 to 6 atoms): 55 to 67 s each on 8 vCPUs (Intel Xeon).", "rev-vdW-DF2 single point, with a search for lower electronic states, 2 runs (117 to 153 atoms): 49 to 262 s each on 16 vCPUs (AMD EPYC, Intel Xeon).", "optB88-vdW single point, with a search for lower electronic states, 2 runs (117 to 153 atoms): 92 to 207 s each on 16 vCPUs (Intel Xeon).", "HSE06-D3(BJ) single point, with a search for lower electronic states (117 atoms): 17 s on one H200.", "ωB97M-V single point, with a search for lower electronic states (117 atoms): 44 s on one H200.", "rev-vdW-DF2 single points on 4 structures in the DFT code, with a search for lower electronic states, 2 runs (153 atoms): 291 to 767 s each on 16 vCPUs (AMD EPYC, Intel Xeon).", "optB88-vdW single points on 4 structures in the DFT code, with a search for lower electronic states, 2 runs (153 atoms): 525 to 687 s each on 16 vCPUs (AMD EPYC).", "HSE06-D3(BJ) single points on 4 structures in the DFT code, with a search for lower electronic states, 2 runs (153 atoms): 2,148 to 2,263 s each on 16 vCPUs (AMD EPYC).", "a run of the DFT code that needed more memory, 4 runs (147 to 153 atoms): 1,621 to 2,869 s each on 16 vCPUs (Intel Xeon).", "ωB97M-V single points on 4 structures in the DFT code, with a search for lower electronic states, 2 runs (153 atoms): 6,886 to 10,338 s each on 32 vCPUs (Intel Xeon).", "HSE06-D3(BJ) single point, with a search for lower electronic states (153 atoms): 633 s on 16 vCPUs (AMD EPYC).", "ωB97M-V single point, with a search for lower electronic states (153 atoms): 4,476 s on 32 vCPUs (Intel Xeon).", "rev-vdW-DF2 single points on 3 structures in the DFT code, with a search for lower electronic states (153 atoms): 434 s on 16 vCPUs (Intel Xeon).", "optB88-vdW single points on 3 structures in the DFT code, with a search for lower electronic states (153 atoms): 657 s on 16 vCPUs (Intel Xeon).", "HSE06-D3(BJ) single points on 3 structures in the DFT code, with a search for lower electronic states (153 atoms): 1,622 s on 16 vCPUs (AMD EPYC).", "ωB97M-V single points on 3 structures in the DFT code, with a search for lower electronic states (153 atoms): 4,668 s on 32 vCPUs (Intel Xeon).", "r²SCAN+rVV10 force constants by finite differences in the DFT code, 28 runs (36 to 153 atoms): 259 to 2,521 s each on 16 vCPUs (AMD EPYC, Intel Xeon).", "r²SCAN+rVV10 force constants by finite differences in the DFT code (5 atoms): 66 s on 8 vCPUs (AMD EPYC)."]}